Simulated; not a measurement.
{"formula": "K2LiMgCl5", "space_group": "Cmc2_1", "property": "orbital make-up of the electronic states", "method": {"name": "r²SCAN+rVV10, with Löwdin's projections of the states", "program": "our DFT code", "known_error": "In our tests on 61 crystals, our DFT code and VASP agreed within 0.05 eV on a centre and 1 point on a share nine times in ten, but another choice of orbitals often changes a share by 10 to 60% of itself, and typically moves a centre by 0.1 eV, or by 0.3 for an early metal's d and 0.7 for a metal's p."}, "notes": ["Our DFT code projects the states on free atoms' orbitals, made orthogonal by Löwdin's method, and our own script averages over energy, so counts and shares are approximate.", "A shell's centre is the mean energy of the middle 80% of its filled states, over all its element's atoms, and its marks are the means around their 10% and 90% points. Its count includes its share of the bonds, so a formally empty shell has one too.", "Energies are from the valence-band top, and states are counted down to −17 eV. A shell may have gaps between its marks, so its centre is a mean and needn't be a level. Weight in a distant band can pull a mark far out, and the centre too.", "The shares of the highest filled and the lowest empty state are means over any states that are degenerate with them. Those within 0.3 eV can differ, since a flatter band nearby can outweigh that state.", "The remaining notes are on the crystal's structure and ground state.", "The gap of a halide in r²SCAN+rVV10 is typically 25 to 35% too narrow, by our tests."], "caution": "Some of these results are doubtful; see the notes after them.", "structure": {"cell": {"a": 3.904, "b": 17.589, "c": 12.666}, "sites": [["K", "4a", 0, 0.1056, 0], ["K", "4a", 0, 0.1309, 0.3714], ["Li", "4a", 0, 0.4406, 0.2355], ["Mg", "4a", 0, 0.2097, 0.6591], ["Cl", "4a", 0, 0.0684, 0.6354], ["Cl", "4a", 0, 0.2825, 0.0272], ["Cl", "4a", 0, 0.307, 0.2935], ["Cl", "4a", 0, 0.3466, 0.6801], ["Cl", "4a", 0, 0.5005, 0.3927]], "relaxed_in": "r²SCAN+rVV10", "starting_structure": "a calculated one from the Alexandria database"}, "values": {"filled_shells": {"K 3p": {"electrons_per_atom": 6.0, "centre_eV": -11.08, "lower_mark_eV": -11.2, "upper_mark_eV": -10.9}, "Cl 3p": {"electrons_per_atom": 5.8, "centre_eV": -1.23, "lower_mark_eV": -2.6, "upper_mark_eV": -0.4}}, "shares_within_0.3_eV_of_the_valence_band_top_percent": {"Cl 3p": 99, "the rest": 1}, "shares_within_0.3_eV_of_the_conduction_band_bottom_percent": {"Cl 3p": 4, "the rest": 96}, "shares_of_the_highest_filled_state_percent": {"Cl 3p": 99, "the rest": 1}, "shares_of_the_lowest_empty_state_percent": {"Cl 3p": 2, "the rest": 98}}, "ground_state": {"method": "r²SCAN+rVV10", "program": "our DFT code", "energy_above_hull_meV_per_atom": 20, "magnetic_order": "none"}, "notes_on_the_results": {"notes": ["The highest energy at which K 3p holds most of the states is −10.83 eV, and the next band begins 7.50 eV above that.", "The rest of the states lies in shells that aren't named, such as most elements' outer s, or in no orbital, as between the atoms. At the conduction-band bottom it is so large that the named shells are a poor description. Most metals' empty p shells aren't projected on, so their neighbours' counts and shares take in part of that weight."]}, "run_times": {"this_property": ["Our DFT code, r²SCAN+rVV10 single point with density of states (18 atoms, 147 k-points, 1,125-point k-mesh for the density of states): 2.3 min on 16 vCPUs (Intel Xeon)."]}}